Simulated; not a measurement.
{"formula": "La2Pt4CuSb3", "space_group": "P-4m2", "property": "Mössbauer parameters", "of": {"nucleus": "121Sb"}, "method": {"name": "r²SCAN", "program": "dft", "known_error": "In our tests its isomer shifts missed 16 measured ones by 0.5 mm/s on average, and its quadrupole couplings missed 83 measured ones of various elements, three of them Sb's, by 10% in the median."}, "notes": ["The parameters are for atoms at rest. Velocities are for the γ ray of 37.13 keV. The coupling is eQVzz, for the ground level's tabulated quadrupole moment Q of −543 mb (Stone, IAEA, INDC(NDS)-0833, 2021). A site's number counts its element's sites in the structure's order.", "The isomer shift is against InSb, from the density at the nucleus by a straight line that is fitted to the measured shifts of 16 sites. In our tests that line put InSb itself at +0.47 mm/s, and not at zero. How well it ranks similar crystals hasn't been tested.", "Spin–orbit coupling is left out, which can move the gradients at and beside Pt and Sb. In our tests it moved some heavy elements' by next to nothing, and Bi's in Bi₂Se₃ by over half."], "structure": {"cell": {"a": 4.586, "c": 10.332}, "sites": [["La", "2g", 0, 0.5, 0.2491], ["Pt", "1a", 0, 0, 0], ["Pt", "1b", 0.5, 0.5, 0], ["Pt", "2g", 0, 0.5, 0.6169], ["Cu", "1c", 0.5, 0.5, 0.5], ["Sb", "1d", 0, 0, 0.5], ["Sb", "2g", 0, 0.5, 0.8671]], "relaxed_in": "r²SCAN", "starting_structure": "a calculated one from the Alexandria database"}, "values": {"sites": {"Sb1": {"isomer_shift_mm_per_s": 2.12, "quadrupole_coupling_mm_per_s": 1.16, "Vzz_1e21_V_per_m2": -2.65, "asymmetry": 0, "Vzz_axis": "along c"}, "Sb2": {"isomer_shift_mm_per_s": 2.23, "quadrupole_coupling_mm_per_s": 1.43, "Vzz_1e21_V_per_m2": -3.27, "asymmetry": 0.12, "Vzz_axis": "at right angles to c"}}, "mean_isomer_shift_mm_per_s": 2.2}, "ground_state": {"method": "r²SCAN", "program": "dft", "energy_above_hull_meV_per_atom": 21, "magnetic_order": "none"}, "notes_on_the_results": {"notes": ["By Löwdin's projections, Sb1's valence shell holds 1.54 s and 3.61 p electrons, of which the p orbital along the axis of Vzz holds 1.19 electrons, and the two across it 1.21 each on average; Sb2's valence shell holds 1.54 s and 3.52 p electrons, of which the p orbital along the axis of Vzz holds 1.20 electrons, and the two across it 1.16 each on average. These counts move charge from anions to cations, so they compare only between sites with like neighbours, and to about 0.03 electron. In our tests an imbalance of under 0.2 electron followed the gradient poorly. In a few test crystals an s electron was worth about −19 mm/s of shift, and a p electron +1."]}, "run_times": {"this_property": ["r²SCAN single point with electric field gradients, 2 runs (10 atoms): 23 s (968 k-points) and 36 s (1,800 k-points) on 16 vCPUs (AMD EPYC).", "r²SCAN single point (10 atoms, 384 k-points): 48 s on 4 vCPUs (AMD EPYC).", "Together these used 19 vCPU-minutes."]}}